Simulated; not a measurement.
{"formula": "TlFeTeO6", "space_group": "P-31c", "property": "magnetic ground state among collinear orders", "method": {"name": "r²SCAN+U (U = 2.5 eV on Fe)", "program": "dft", "known_error": "On oxides and halides with a U in our tests, it told rightly whether a magnet has a net moment or is an antiferromagnet in 158 of 184, missed measured ordered moments by 0.3 μB on average, and gave an order to 10 of 11 that really have none. Its competing phases and elements may have used any of our builds. Put on one zero, their energies agreed within 0.13 meV per atom in nine of ten, but about one magnetic run in fifty ended in another state."}, "notes": ["The moments are spins alone, and a site's is that within a sphere whose radius is about 0.4 of its atom's shortest bond.", "The values with spin–orbit coupling rest on a further run, with no atom moved and the spins started along c. All the others leave it out.", "In our tests on oxides, the gap in r²SCAN with a U missed measured ones by 0.5 eV on average, and was about as often too wide as too narrow."], "caution": "Some of these results are doubtful; see the notes after them.", "structure": {"cell": {"a": 5.201, "c": 9.397}, "sites": [["Tl", "2b", 0, 0, 0], ["Fe", "2c", "1/3", "2/3", 0.25], ["Te", "2d", "2/3", "1/3", 0.25], ["O", "12i", 0.0125, 0.3694, 0.6371]], "relaxed_in": "r²SCAN+U (U = 2.5 eV on Fe)", "starting_structure": "a guess, made by putting other elements into another crystal's structure, and relaxing or resizing it with learned potentials"}, "values": {"magnetic_order": "antiferromagnetic", "kind_of_order_is_decided_in_this_method": true, "net_moment_μB_per_formula_unit": 0.0, "site_moments_μB": {"Fe": [4.0, -4.0], "O": [0.08, -0.08]}, "with_spin_orbit": {"sizes_of_spin_moments_μB": {"Fe": 4.0}}, "without_it_on_the_same_k_points": {"sizes_of_spin_moments_μB": {"Fe": 4.0}}, "list_of_orders": [{"order": "the ground state's order (spins opposed in 2/3 of the Fe–Fe pairs at 5.20 Å and 2/3 at 5.58 Å)", "energy_meV_per_magnetic_atom": -10.3}, {"order": "spins opposed in 2/3 of the Fe–Fe pairs at 5.20 Å and half at 5.58 Å", "energy_meV_per_magnetic_atom": -9.3}, {"order": "spins opposed in 2/3 of the Fe–Fe pairs at 5.20 Å and 1/3 at 5.58 Å", "energy_meV_per_magnetic_atom": -8.3}, {"order": "spins opposed in none of the Fe–Fe pairs at 5.20 Å and all at 5.58 Å", "energy_meV_per_magnetic_atom": -5.0}, {"order": "parallel spins", "energy_meV_per_magnetic_atom": 0}]}, "ground_state": {"method": "r²SCAN+U", "program": "dft", "energy_above_hull_meV_per_atom": 13}, "notes_on_the_results": {"notes": ["By their coarse meshes of k-points, the list's energies can be several meV off.", "Spins are opposed in 2/3 of the Fe–Fe pairs at 5.20 Å and in 2/3 at 5.58 Å. The spins form alternating (110) layers, 2.6 Å apart.", "This is the lowest state found from seven collinear starts. The list's distances and energies, per Fe, are from rougher runs with fewer k-points, on the structure relaxed from parallel spins. With the full k-points, and relaxed only where that promised a gain, this state lies 10.3 meV per Fe below parallel spins. Relaxing this order promised next to no gain, so its structure is the one to which the parallel start relaxed. The list leaves out further states, from −2.6 up."]}}